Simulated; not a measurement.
{"formula": "YbSe", "space_group": "Fm-3m", "property": "the elastic constants, and the bulk, shear and Young's moduli", "method": {"name": "small strains, starting from the crystal as relaxed in optB86b-vdW", "program": "VASP 6.6.1", "run_in": "optB86b-vdW", "as_run": ["VASP strained the relaxed crystal, in optB86b-vdW."], "in_general": "The cell is strained slightly along each independent direction, its atoms are relaxed, and the elastic constants are read from the stresses, in the ground state's own method and magnetic order. The moduli are Hill's means for a dense polycrystal at 0 K. They say how a perfect crystal gives at first, and nothing of when it yields or breaks. Our DFT code, VASP or ABINIT gives the forces and stresses, and our own scripts fit the constants to them. Outside our DFT code they also relax the atoms, and they correct VASP's stress for its cutoff."}, "notes": ["VASP strained the relaxed crystal, in optB86b-vdW."], "structure": {"cell": {"a": 5.789}, "sites": [["Yb", "4a", 0, 0, 0], ["Se", "4b", 0.5, 0.5, 0.5]], "relaxed_in": "optB86b-vdW", "starting_structure": "a measured one from the Crystallography Open Database"}, "values": {"bulk_modulus_in_GPa": 58, "shear_modulus_in_GPa": 43, "Young's_modulus_in_GPa": 102}, "notes_on_the_results": {"notes": ["Elastic constants in GPa (atoms relaxed under strains of about 2%): C₁₁ = 154, C₁₂ = 9.8, C₄₄ = 29.4.", "A polycrystal, by Hill's mean: bulk modulus 57.8 GPa, shear modulus 42.5 GPa, Young's modulus 102 GPa, Poisson's ratio 0.20."]}, "run_times": {"this_calculation": ["The learned potential PET-OMat, finite-difference Hessian to precondition DFT's relaxation, 2 runs (2 atoms): 1 s each on 4 vCPUs (AMD EPYC).", "VASP, optB86b-vdW relaxation in a fixed cell for the elastic constants, 2 runs (2 atoms, 20×20×20 k-mesh, 1 step): 3.4 to 3.7 min each on 16 vCPUs (AMD EPYC).", "Together these used 1.9 vCPU-hours."]}}